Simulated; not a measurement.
{"formula": "Ho(NO3)3", "space_group": "P2_1/c", "property": "effective masses", "method": {"name": "r²SCAN+rVV10 without spin–orbit coupling or phonons, as the bare bands' conductivity masses, averaged over each edge's carriers at 300 K", "program": "Our DFT code and BoltzTraP2 26.3.1"}, "notes": ["The layers lie in the bc plane.", "A carrier's mass is the harmonic mean over directions.", "The distance to the next band is the least at one k-point, among the states within 0.1 eV of the edge.", "A density-of-states mass gives the effective density of states at 300 K, and can lie under the conductivity mass where a band isn't parabolic.", "Real 4f levels, which are left out, can lie within the gap, and then take the place of a band edge.", "The remaining notes are on the crystal's structure and ground state.", "Ho is calculated as trivalent, with its 4f electrons held in the core, so their moment and levels are left out. Its PAW file is pslibrary's, regenerated with an added f projector that was set by agreement with VASP.", "The gap in r²SCAN+rVV10 is usually too narrow, but the 4f levels that are left out, above all Pr's and Tb's, can really lie inside a wide gap, and make the real one narrower still."], "caution": "Some of these results are doubtful; see the notes after them.", "structure": {"cell": {"a": 10.841, "b": 6.059, "c": 9.498, "beta": 92.99}, "sites": [["Ho", "4e", 0.2373, 0.1787, 0.211], ["N", "4e", 0.0084, 0.1115, 0.6725], ["N", "4e", 0.2886, 0.73, 0.1952], ["N", "4e", 0.3841, 0.215, 0.9694], ["O", "4e", 0.0484, 0.2618, 0.0811], ["O", "4e", 0.0793, 0.0688, 0.7785], ["O", "4e", 0.0969, 0.5333, 0.8414], ["O", "4e", 0.2212, 0.6771, 0.6011], ["O", "4e", 0.2649, 0.232, 0.9557], ["O", "4e", 0.314, 0.5308, 0.1875], ["O", "4e", 0.3313, 0.6559, 0.7959], ["O", "4e", 0.4276, 0.1538, 0.0863], ["O", "4e", 0.4442, 0.2388, 0.3683]], "relaxed_in": "r²SCAN+rVV10", "starting_structure": "a calculated one from the Materials Project"}, "values": {"electron_mass_mₑ": 4.0, "electron_masses_by_direction_mₑ": {"along b": 2.5, "at 2° from c": 3.3, "at 2° from the normal to the bc plane": 18}, "electron_mass_within_layers_mₑ": 2.9, "electron_density_of_states_mass_mₑ": 3.6, "effective_density_of_conduction_states_at_300_K_per_cm3": 1.7e+20, "conduction_bottom_at": "Γ", "distance_to_the_next_conduction_band_eV": 0.06, "hole_mass_mₑ": 12, "hole_masses_by_direction_mₑ": {"along c": 7.3, "along b": 13, "normal to the bc plane": 32}, "hole_mass_within_layers_mₑ": 9.2, "hole_density_of_states_mass_mₑ": 10, "effective_density_of_valence_states_at_300_K_per_cm3": 8e+20, "valence_top_at": "Γ", "distance_to_the_next_valence_band_eV": 0.0}, "ground_state": {"method": "r²SCAN+rVV10", "program": "our DFT code", "energy_above_hull_meV_per_atom": 0, "magnetic_order_without_4f_moments": "none"}, "notes_on_the_results": {"on_the_method": {"known_error": "We have no test on bands as narrow as its electrons' and holes', whose masses depend strongly on the functional, and whose real carriers often hop as small polarons."}}, "run_times": {"this_property": ["Our DFT code, r²SCAN+rVV10 single point with band energies, 5 runs (52 atoms, 18 k-points): from 18 s (bands at 30 k-points) to 85 s (bands at 320 k-points) on 16 vCPUs (AMD EPYC), summing to 4.5 min.", "BoltzTraP2, band interpolation and Boltzmann transport (52 atoms, 15 bands, 276 irreducible k-points): 6 s on 4 vCPUs (AMD EPYC).", "Together these used 72 vCPU-minutes."]}}